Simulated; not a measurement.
{"material": "amorphous MgAl₂O₄", "defect": "O vacancy", "method": "These results are calculated by density functional theory, in the hybrid HSE06 unless a key names another functional. The film is modelled by 6 periodic cells, with no surface, which were chosen from 8 for a low energy and a wide gap. First the learned potential PET-MAD-S 1.6 quenched them from the melt at about 60 K/ps, with springs to keep hot anions from pairing. r²SCAN then aged each by keeping whichever of over 100 local disturbances lowered it, and r²SCAN+rVV10 relaxed it to zero stress. Plain r²SCAN then relaxed its atoms once more. Each site is a random O atom of a cell. The film only relaxes about the defect, and isn't melted or annealed with it. The search can move the defect by a bond or more, and to another place at each charge. Our plane-wave PAW DFT code relaxed each charge at fixed volume and spin, first in r²SCAN (500 eV) from distorted starts and from the neighbouring charges' structures, and then in HSE06 (450 eV) from the best of those, at the k-point (¼, ¼, ¼), with Γ too for the band edges. Spin–orbit coupling and zero-point motion are left out. Charged cells have Kumagai and Oba's correction, and vertical levels that of Gake et al., both in our own code, with the film's dielectric constants from perturbation theory in r²SCAN, at Γ in one to three of its cells.", "known_error": "In our tests, mostly on vacancies, H and main-group guests in oxides and nitrides, a site's thermodynamic level in HSE06 moved by 0.05 eV in VASP at the same structures (root mean square), by 0.2 in a cell four times as large, and by 0.2 with 60% more starts, which moved a mean of six sites by 0.1. Most hardly moved, and a few by 1 eV or more. Those starts moved HSE06's vertical levels by 0.4 eV, and formation energies in both HSE06 and r²SCAN by 0.2, apart from two sites in Si₃N₄. Where we compared them, HSE06's gaps of such cells lay from about 1.5 eV under measured ones (SiO₂ and AlN) to about 1 over (Nb₂O₅), so whether a level near an edge is in a real film's gap isn't settled.", "check_against_measurements": "In HSE06, eleven vertical levels in amorphous oxides were 0.9 eV from measured absorption, photoemission and detrapping energies (root mean square), which misses our bar of 0.6, though an absorption also has the attraction that these leave out. The error in a change was 1.2 eV, against 2.1 for predicting none. HSE06's thermodynamic levels in two silicate glasses failed against redox potentials in melts: under 80% of pairs were in order, and changes were worse than predicting none. A melt compensates each charge and these cells don't, and the errors follow the defect's charge, by about 1 eV for each unit.", "definitions": "A level is the Fermi level at which two relaxed charges are equal in energy, whatever barrier lies between them. A vertical level keeps the atoms of its first charge, and has no attraction between electron and hole. Each method's edges are its own highest filled and lowest empty levels of the same cell with nothing added. They can be tail states, and they and the film's own traps can lie on the miscoordinated atoms that a fast quench leaves. U is the level at which a charge gains an electron less that at which it loses one. It is given only at sites where every carrier is on or beside the defect, so its mean needn't be the difference of the mean levels. A carrier counts as spread if under about half of it lies in a sphere of 15 atoms' volume. So small a cell can't hold a shallow, hydrogen-like state. A state with no unpaired electron is spin-restricted. Each method has its own state of each charge, which is the lowest that it found, except that one with a spread carrier has to be 0.7 eV lower to count, and one with a carrier trapped elsewhere 0.5 eV. Charges that weren't tried can be lower, as the film itself can trap further carriers. A bond is any contact within 0.45 Å of the covalent radii's sum that no third atom bridges at over 80°. Formation energies have the Fermi level at the method's own valence edge, and exchange atoms with O₂ molecules. They leave out what the glass itself gained, where undoing the defect shows a gain. That as first relaxed is of the vacancy where it was made, with no search. An atom's spin or share is that in its Voronoi cell.", "charges_tried": ["+2", "+1", "0", "−1", "−2"], "site": "5 of 6", "place_angstrom": [7.21, 9.8, 7.57], "bonds_of_the_O_that_was_there_in_r2scan": "Al at 1.75, Al at 1.77, Mg at 2.07, Al at 2.19 Å", "the_host_cells_atoms_by_number_of_bonds_in_r2scan": {"Al": {"4": 20, "5": 8, "6": 2}, "Mg": {"4": 2, "5": 10, "6": 3}, "O": {"2": 1, "3": 31, "4": 27, "5": 1}}, "structure_before_relaxing_made_from_the_r2scan_host": {"lattice_angstrom": [[10.273, 0.013, -0.194], [0.013, 10.474, -0.125], [-0.193, -0.126, 10.671]], "positions_angstrom": {"Al1": [0.0, 4.63, 5.77], "Al2": [-0.74, 8.29, 9.81], "Al3": [2.14, 2.19, 1.51], "Al4": [6.26, 0.18, 3.02], "Al5": [10.37, 5.87, 7.88], "Al6": [6.32, 7.61, 3.11], "Al7": [8.72, 0.2, 7.76], "Al8": [4.37, 4.16, 2.86], "Al9": [6.76, 8.3, 8.39], "Al10": [1.55, 3.83, 8.98], "Al11": [5.76, 2.62, 5.35], "Al12": [2.84, 1.79, 7.32], "Al13": [0.47, 4.34, 3.22], "Al14": [10.03, 9.59, 5.13], "Al15": [5.67, 7.75, 0.19], "Al16": [7.42, 4.69, 3.81], "Al17": [0.39, 2.0, 6.72], "Al18": [4.22, 7.07, 7.0], "Al19": [1.99, 5.23, 0.73], "Al20": [8.89, 7.08, 4.88], "Al21": [1.87, 9.85, 3.3], "Al22": [3.37, 7.09, 2.07], "Al23": [8.21, 9.26, 1.19], "Al24": [4.04, 2.25, 9.88], "Al25": [7.39, 5.6, 9.56], "Al26": [3.21, 9.49, 5.88], "Al27": [6.65, 3.67, 0.79], "Al28": [2.37, 7.4, 9.91], "Al29": [8.36, 1.2, 10.35], "Al30": [5.61, 0.79, 7.33], "Mg31": [6.28, 5.41, 6.61], "Mg32": [3.41, 10.07, 0.82], "Mg33": [1.05, 0.64, 9.88], "Mg34": [7.96, 3.09, 7.39], "Mg35": [3.9, 9.6, 8.66], "Mg36": [5.98, 0.21, 10.63], "Mg37": [9.9, 3.89, 0.16], "Mg38": [1.71, 7.2, 4.77], "Mg39": [6.58, 9.02, 5.76], "Mg40": [1.33, 8.95, 7.93], "Mg41": [2.93, 4.34, 5.94], "Mg42": [3.59, 1.8, 4.21], "Mg43": [4.37, 4.91, 9.1], "Mg44": [9.98, 1.05, 2.37], "Mg45": [0.39, 7.25, 2.09], "O46": [5.7, 1.5, 4.0], "O47": [10.15, 7.26, 3.76], "O48": [1.33, 4.84, 7.26], "O49": [9.46, 6.09, 6.3], "O50": [1.82, 7.02, 0.8], "O51": [4.99, 0.96, 9.04], "O52": [2.54, 5.44, 9.72], "O53": [7.84, 9.97, 10.31], "O54": [6.24, 9.16, 3.88], "O55": [4.87, 9.74, 6.64], "O56": [8.09, 7.31, 9.12], "O57": [8.47, 1.66, 8.68], "O58": [9.7, 8.46, 0.71], "O59": [0.56, 7.33, 8.94], "O60": [0.38, 5.21, 1.72], "O61": [4.3, 3.75, 4.61], "O62": [-0.16, 4.63, 9.3], "O63": [9.19, 4.47, 3.9], "O64": [2.23, 8.13, 3.03], "O65": [3.18, 5.26, 2.06], "O66": [3.04, 1.4, 0.02], "O67": [9.75, 0.51, 6.35], "O68": [9.53, 3.25, 6.27], "O69": [-0.35, 9.75, 8.82], "O70": [7.2, 2.04, 0.5], "O71": [3.58, 2.65, 2.39], "O72": [1.2, 8.77, 5.97], "O73": [5.58, 8.85, 9.58], "O74": [4.86, 6.79, 2.92], "O75": [3.26, 3.12, 8.54], "O76": [2.59, 0.02, 7.49], "O77": [5.27, 10.39, 1.46], "O78": [1.7, 3.54, 0.2], "O79": [7.38, 6.5, 4.08], "O80": [0.81, 2.7, 2.74], "O81": [6.86, 1.73, 6.55], "O82": [6.26, 4.2, 2.49], "O83": [1.39, 5.01, 4.65], "O84": [1.92, 0.38, 2.01], "O85": [6.06, 7.38, 7.02], "O86": [0.24, 10.21, 3.8], "O87": [3.47, 7.71, 5.59], "O88": [10.11, 1.62, 0.37], "O89": [4.01, 7.94, 0.6], "O90": [4.95, 3.56, 10.54], "O91": [1.08, 2.06, 8.36], "O92": [7.18, 4.68, 8.12], "O93": [6.96, 7.98, 1.43], "O94": [2.16, 9.3, 9.86], "O95": [4.42, 1.91, 6.47], "O96": [6.82, 4.07, 5.32], "O97": [4.34, 5.33, 7.08], "O98": [3.04, -0.04, 4.55], "O99": [5.75, 6.18, 9.93], "O100": [3.27, 7.72, 8.31], "O101": [1.92, 2.39, 5.91], "O102": [8.03, 0.1, 2.45], "O103": [8.56, 8.67, 5.49], "O104": [8.01, 4.65, 0.22]}}, "gap_in_hse06_ev": 5.15, "gap_in_r2scan_ev": 4.05, "levels": [{"charges": "+2/+1", "above_valence_edge_in_hse06_ev": 4.44, "below_conduction_edge_in_hse06_ev": 0.71, "above_valence_edge_in_r2scan_ev": 3.43}, {"charges": "+1/0", "above_valence_edge_in_hse06_ev": 3.68, "below_conduction_edge_in_hse06_ev": 1.46, "above_valence_edge_in_r2scan_ev": 2.91}, {"charges": "0/−1", "above_valence_edge_in_hse06_ev": 5.83, "below_conduction_edge_in_hse06_ev": -0.68, "above_valence_edge_in_r2scan_ev": 4.93, "notes_on_hse06": ["Here it lies above the conduction edge, so charge −1 is at best metastable."]}, {"charges": "−1/−2", "above_valence_edge_in_hse06_ev": 4.42, "below_conduction_edge_in_hse06_ev": 0.72, "above_valence_edge_in_r2scan_ev": 3.55, "notes_on_hse06": ["Here a carrier lies mainly on the film's atoms beyond the defect's first neighbours at charge −2, in a trap that the film has anyway or that the defect made, or the defect has moved."]}, {"charges": "+2/0", "above_valence_edge_in_hse06_ev": 4.06, "below_conduction_edge_in_hse06_ev": 1.09, "above_valence_edge_in_r2scan_ev": 3.17}, {"charges": "0/−2", "above_valence_edge_in_hse06_ev": 5.13, "below_conduction_edge_in_hse06_ev": 0.02, "above_valence_edge_in_r2scan_ev": 4.24, "notes_on_hse06": ["Here a carrier lies mainly on the film's atoms beyond the defect's first neighbours at charge −2, in a trap that the film has anyway or that the defect made, or the defect has moved."]}], "vertical_levels": [{"from_charge": "+1", "to_charge": "+2", "above_valence_edge_in_hse06_ev": 1.85, "below_conduction_edge_in_hse06_ev": 3.3}, {"from_charge": "+1", "to_charge": "0", "above_valence_edge_in_hse06_ev": 5.34, "below_conduction_edge_in_hse06_ev": -0.19, "notes_on_hse06": ["Here it lies within the conduction band."]}, {"from_charge": "0", "to_charge": "+1", "above_valence_edge_in_hse06_ev": 1.93, "below_conduction_edge_in_hse06_ev": 3.22}, {"from_charge": "−1", "to_charge": "0", "above_valence_edge_in_hse06_ev": 3.97, "below_conduction_edge_in_hse06_ev": 1.17}], "u_by_charge_in_hse06_ev": {"+1": -0.75, "0": 2.15}, "neutral_formation_energy_as_first_relaxed_in_hse06_ev": 6.12, "neutral_formation_energy_as_first_relaxed_in_r2scan_ev": 6.45, "gained_by_the_glass_itself_in_hse06_ev": 0.03, "gained_by_the_glass_itself_in_r2scan_ev": 0.02, "states_in_hse06": [{"charge": "+2", "unpaired_electrons": 0, "lowest_of_the_charges_tried_at_fermi_levels": "below 4.06 eV", "formation_energy_in_hse06_ev": -2.22, "formation_energy_in_r2scan_ev": -0.14, "correction_included_in_hse06_ev": 0.39, "O_atoms_that_moved_over_1.2_angstrom_and_may_have_moved_the_defect": 1, "unpaired_electrons_tried_in_either_method": [0], "starts": {"HSE06": 1, "r²SCAN": 11}, "largest_force_ev_per_angstrom": 0.043, "relaxed_positions_of_atoms_that_moved_over_0.15_angstrom": {"Al4": [6.47, 0.1, 3.08], "Al5": [10.22, 5.92, 7.92], "Al6": [6.46, 7.64, 3.08], "Al9": [6.44, 7.63, 8.78], "Al10": [1.76, 3.79, 8.93], "Al11": [5.49, 2.75, 5.09], "Al12": [3.16, 1.78, 7.16], "Al15": [5.63, 7.7, 0.52], "Al17": [0.51, 2.05, 6.81], "Al22": [3.33, 7.19, 1.92], "Al23": [8.37, 9.31, 1.16], "Al25": [7.66, 5.44, 9.61], "Al30": [5.63, 0.59, 7.46], "Mg31": [6.21, 5.26, 6.63], "Mg32": [3.32, 10.02, 0.69], "Mg34": [8.39, 3.44, 7.86], "Mg39": [6.63, 8.93, 5.89], "Mg42": [4.01, 1.08, 3.15], "Mg43": [4.59, 4.85, 9.07], "O48": [1.18, 4.81, 7.46], "O55": [4.83, 9.6, 6.74], "O58": [9.83, 8.53, 0.65], "O61": [4.24, 3.86, 4.53], "O62": [-0.88, 4.83, 9.26], "O67": [9.89, 0.56, 6.35], "O71": [3.62, 2.71, 2.18], "O74": [5.09, 7.05, 2.26], "O75": [3.36, 3.01, 8.5], "O77": [5.2, 10.45, 1.65], "O81": [7.19, -0.07, 7.19], "O84": [2.17, 0.45, 2.13], "O89": [3.9, 8.05, 0.42], "O91": [0.91, 2.21, 8.51], "O92": [6.87, 4.58, 8.28], "O93": [7.15, 8.09, 1.47], "O95": [4.89, 1.93, 6.57], "O99": [5.91, 6.31, 9.94], "O101": [2.04, 2.51, 6.06], "O104": [8.0, 4.56, 0.38]}}, {"charge": "+1", "unpaired_electrons": 1, "carriers": "on or beside the defect", "formation_energy_in_hse06_ev": 2.22, "formation_energy_in_r2scan_ev": 3.29, "correction_included_in_hse06_ev": 0.07, "O_atoms_that_moved_over_1.2_angstrom_and_may_have_moved_the_defect": 1, "atoms_with_most_spin": [{"atom": "Al30", "spin": 0.46, "from_where_the_vacancy_was_made_angstrom": 2.0, "bonds": "O at 1.81, O at 1.83, O at 1.86, O at 2.05 Å"}], "unpaired_electrons_tried_in_either_method": [1], "starts": {"HSE06": 1, "r²SCAN": 23}, "largest_force_ev_per_angstrom": 0.03, "relaxed_positions_of_atoms_that_moved_over_0.15_angstrom": {"Al1": [-0.16, 4.6, 5.76], "Al3": [1.99, 2.22, 1.43], "Al4": [6.42, 0.13, 3.07], "Al5": [10.17, 5.91, 7.9], "Al10": [1.71, 3.78, 8.93], "Al11": [5.47, 2.76, 5.12], "Al12": [3.08, 1.79, 7.18], "Al30": [5.79, 0.75, 7.43], "Mg31": [6.16, 5.31, 6.6], "Mg34": [8.2, 3.33, 7.82], "Mg37": [9.78, 4.2, 0.16], "Mg42": [3.97, 1.19, 3.16], "Mg43": [4.59, 4.84, 9.04], "O48": [1.14, 4.79, 7.49], "O61": [4.19, 3.83, 4.51], "O62": [-1.03, 4.88, 9.19], "O70": [7.32, 2.04, 0.61], "O71": [3.53, 2.78, 2.14], "O77": [5.19, 10.58, 1.6], "O78": [1.47, 3.68, 0.08], "O81": [7.21, -0.69, 7.72], "O84": [2.21, 0.46, 2.16], "O88": [10.25, 1.38, 0.45], "O91": [0.92, 2.16, 8.51], "O92": [6.75, 4.54, 8.22], "O95": [4.75, 1.99, 6.56], "O101": [1.94, 2.48, 6.07], "O104": [7.91, 4.71, 0.34]}}, {"charge": "0", "unpaired_electrons": 0, "carriers": "on or beside the defect", "lowest_of_the_charges_tried_at_fermi_levels": "above 4.06 eV and below 5.13 eV", "formation_energy_in_hse06_ev": 5.9, "formation_energy_in_r2scan_ev": 6.21, "O_atoms_that_moved_over_1.2_angstrom_and_may_have_moved_the_defect": 1, "shortest_new_or_shortened_unbridged_contacts_between_the_films_cations": ["Al30–Mg34 at 2.81 Å"], "other_minima": [{"uncorrected_energy_over_this_in_hse06_ev": 0.25, "unpaired_electrons": 0}], "unpaired_electrons_tried_in_either_method": [0, 2], "starts": {"HSE06": 2, "r²SCAN": 48}, "largest_force_ev_per_angstrom": 0.018, "relaxed_positions_of_atoms_that_moved_over_0.15_angstrom": {"Al1": [-0.15, 4.58, 5.82], "Al3": [1.91, 2.2, 1.39], "Al5": [10.14, 5.94, 7.9], "Al8": [4.29, 4.2, 2.73], "Al10": [1.72, 3.83, 8.92], "Al11": [5.41, 2.74, 5.13], "Al25": [7.54, 5.51, 9.47], "Al26": [3.54, 9.65, 5.83], "Al29": [8.54, 1.18, 10.45], "Al30": [5.71, 1.04, 7.36], "Mg34": [7.75, 2.97, 7.47], "Mg37": [9.77, 4.26, 0.15], "Mg41": [2.83, 4.22, 5.78], "Mg42": [3.95, 1.22, 3.11], "Mg43": [4.61, 4.84, 9.01], "Mg44": [9.91, 1.1, 2.5], "O47": [10.14, 7.13, 3.67], "O48": [1.08, 4.77, 7.48], "O55": [5.07, 9.89, 6.69], "O57": [8.61, 1.65, 8.77], "O61": [4.18, 3.82, 4.43], "O62": [-0.96, 5.01, 9.3], "O66": [2.9, 1.46, -0.04], "O68": [9.36, 3.22, 6.36], "O70": [7.38, 2.08, 0.58], "O71": [3.48, 2.79, 2.09], "O72": [0.94, 8.59, 6.01], "O76": [2.66, -0.01, 7.36], "O77": [5.22, 10.63, 1.55], "O78": [1.44, 3.69, 0.02], "O81": [7.44, -0.93, 7.7], "O83": [1.27, 4.98, 4.75], "O84": [2.22, 0.43, 2.13], "O87": [3.45, 7.88, 5.6], "O88": [10.33, 1.36, 0.48], "O92": [6.78, 4.53, 8.18], "O96": [6.69, 3.97, 5.3], "O97": [4.2, 5.32, 6.93], "O98": [3.21, -0.01, 4.49], "O99": [5.86, 6.25, 9.84], "O101": [1.79, 2.47, 6.0], "O103": [8.5, 8.71, 5.22], "O104": [7.9, 4.75, 0.35]}}, {"charge": "−1", "unpaired_electrons": 1, "carriers": "on or beside the defect", "formation_energy_in_hse06_ev": 11.73, "formation_energy_in_r2scan_ev": 11.13, "correction_included_in_hse06_ev": 0.29, "shortest_new_or_shortened_unbridged_contacts_between_the_films_cations": ["Al7–Al9 at 2.65 Å", "Al7–Mg39 at 3.01 Å"], "atoms_with_most_spin": [{"atom": "Al30", "spin": 0.18, "from_where_the_vacancy_was_made_angstrom": 2.3, "bonds": "O at 1.73, O at 1.82, O at 1.84, O at 1.86 Å"}, {"atom": "Al7", "spin": 0.16, "from_where_the_vacancy_was_made_angstrom": 1.5, "bonds": "O at 1.80, O at 1.85, O at 1.89, Al at 2.65, Mg at 3.01 Å"}, {"atom": "Al9", "spin": 0.14, "from_where_the_vacancy_was_made_angstrom": 1.7, "bonds": "O at 1.82, O at 1.84, O at 1.87, Al at 2.65 Å"}, {"atom": "Mg39", "spin": 0.12, "from_where_the_vacancy_was_made_angstrom": 2.0, "bonds": "O at 1.93, O at 2.04, O at 2.06, O at 2.17, Al at 3.01 Å"}], "other_minima": [{"uncorrected_energy_over_this_in_hse06_ev": -0.46, "unpaired_electrons": 1, "carriers": "some trapped elsewhere in the film"}], "unpaired_electrons_tried_in_either_method": [1], "starts": {"HSE06": 2, "r²SCAN": 38}, "largest_force_ev_per_angstrom": 0.011, "relaxed_positions_of_atoms_that_moved_over_0.15_angstrom": {"Al7": [8.54, -0.09, 7.8], "Al9": [7.0, 8.35, 8.34], "Al11": [5.7, 2.8, 5.32], "Al17": [0.24, 1.95, 6.82], "Al30": [5.53, 0.89, 7.24], "Mg34": [7.98, 3.08, 7.59], "O56": [8.12, 7.2, 9.29], "O57": [8.4, 1.49, 8.64], "O79": [7.45, 6.56, 3.94], "O81": [6.59, 2.16, 6.71], "O95": [4.24, 1.84, 6.33], "O96": [6.73, 4.25, 5.21], "O101": [1.74, 2.38, 5.95]}}, {"charge": "−2", "unpaired_electrons": 0, "carriers": "some trapped elsewhere in the film", "lowest_of_the_charges_tried_at_fermi_levels": "above 5.13 eV", "formation_energy_in_hse06_ev": 16.16, "formation_energy_in_r2scan_ev": 14.69, "correction_included_in_hse06_ev": 0.92, "O_atoms_that_moved_over_1.2_angstrom_and_may_have_moved_the_defect": 1, "shortest_new_or_shortened_unbridged_contacts_between_the_films_cations": ["Al30–Mg34 at 2.87 Å", "Al16–Mg44 at 2.88 Å"], "trapped_pairs": [{"what": "a pair of electrons", "mainly_on": [{"atom": "Al16", "share": 0.28, "from_where_the_vacancy_was_made_angstrom": 5.8, "bonds": "O at 1.84, O at 1.87, O at 2.10, Mg at 2.88 Å"}, {"atom": "Mg44", "share": 0.14, "from_where_the_vacancy_was_made_angstrom": 5.8, "bonds": "O at 2.05, O at 2.05, O at 2.06, Al at 2.88 Å"}, {"atom": "Al30", "share": 0.14, "from_where_the_vacancy_was_made_angstrom": 2.2, "bonds": "O at 1.83, O at 1.85, O at 1.92, Mg at 2.87 Å"}]}], "other_minima": [{"uncorrected_energy_over_this_in_hse06_ev": 1.07, "unpaired_electrons": 0, "carriers": "on or beside the defect"}], "unpaired_electrons_tried_in_either_method": [0], "starts": {"HSE06": 3, "r²SCAN": 24}, "largest_force_ev_per_angstrom": 0.025, "relaxed_positions_of_atoms_that_moved_over_0.15_angstrom": {"Al1": [-0.08, 4.67, 5.92], "Al3": [1.82, 2.13, 1.4], "Al5": [10.14, 5.97, 8.01], "Al8": [4.31, 4.08, 2.72], "Al9": [6.69, 8.11, 8.53], "Al10": [1.77, 3.86, 8.96], "Al11": [5.35, 2.67, 5.14], "Al15": [5.69, 7.63, 0.44], "Al16": [7.73, 3.55, 3.76], "Al17": [0.28, 2.07, 6.86], "Al22": [3.35, 7.19, 1.92], "Al23": [8.39, 9.26, 1.23], "Al25": [7.57, 5.48, 9.49], "Al29": [8.56, 1.19, 10.38], "Mg31": [6.33, 5.41, 6.31], "Mg32": [3.41, 10.05, 0.62], "Mg34": [7.68, 2.96, 7.34], "Mg37": [9.8, 4.17, 0.24], "Mg41": [2.88, 4.26, 5.81], "Mg42": [3.88, 1.12, 3.08], "Mg43": [4.74, 4.83, 8.96], "Mg44": [9.48, 1.45, 2.85], "O48": [1.11, 4.83, 7.54], "O53": [8.01, 9.96, 10.35], "O61": [4.19, 3.83, 4.46], "O62": [-0.9, 5.0, 9.4], "O63": [9.21, 4.65, 4.13], "O66": [2.9, 1.46, -0.06], "O68": [9.39, 3.3, 6.42], "O71": [3.4, 2.73, 2.11], "O73": [5.63, 8.83, 9.75], "O74": [5.08, 7.03, 2.27], "O77": [5.19, 10.56, 1.54], "O78": [1.48, 3.7, 0.06], "O79": [7.14, 6.64, 4.45], "O81": [7.3, -0.93, 7.8], "O82": [6.12, 3.97, 2.49], "O83": [1.35, 5.08, 4.81], "O84": [2.21, 0.38, 2.07], "O88": [10.34, 1.52, 0.39], "O89": [3.94, 8.03, 0.42], "O92": [6.83, 4.61, 8.09], "O93": [7.16, 8.03, 1.52], "O96": [6.78, 3.71, 5.33], "O97": [4.27, 5.28, 6.9], "O99": [5.92, 6.26, 9.91], "O101": [1.79, 2.52, 6.02], "O104": [7.9, 4.64, 0.33]}}]}